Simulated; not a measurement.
{"formula": "Cs2LiScBi2", "space_group": "Ibam", "property": "spin–orbit splittings at the band edges", "method": {"name": "r²SCAN with spin–orbit coupling", "program": "dft", "known_error": "In our tests on 11 semiconductors with no atom heavier than tellurium, r²SCAN's split-off energies were typically 5% under the measured ones (in Carrier and Wei, arXiv:cond-mat/0403409), while its gaps are usually too narrow, and its spin splittings have had only one test against measurement (Sakano et al., arXiv:1205.3005)."}, "notes": ["The bands, and so the gap, were made self-consistent with spin–orbit coupling, with no atom moved.", "The crystal has an inversion, which with time reversal keeps every level twofold, so no band's spins are split.", "Coordinates of k are in the reciprocal axes of the conventional cell.", "The remaining notes are on the crystal's structure and ground state.", "With spin–orbit coupling a gap in r²SCAN+rVV10 is usually too narrow, so it needn't be nearer the real one than the gap without."], "caution": "The crystal's structure or ground state is in some doubt; see the notes after the results.", "structure": {"cell": {"a": 7.259, "b": 17.341, "c": 7.276}, "sites": [["Cs", "8j", 0.2233, 0.1783, 0], ["Li", "4a", 0, 0, 0.25], ["Sc", "4b", 0.5, 0, 0.25], ["Bi", "8j", 0.2371, 0.4123, 0]], "relaxed_in": "r²SCAN+rVV10", "starting_structure": "a calculated one from the Alexandria database"}, "values": {"r²SCAN_gap_without_the_coupling_eV": 1.13, "r²SCAN_gap_with_the_coupling_eV": 0.98, "valence_top_at": "near k = (0.49, 0.01, 0)", "conduction_bottom_at": "near k = (0.52, 0.02, 0)", "valence_spin_splitting_meV": 0, "valence_spin_splitting_coefficient_α_eV_Å": 0, "conduction_spin_splitting_meV": 0, "conduction_spin_splitting_coefficient_α_eV_Å": 0}, "ground_state": {"method": "r²SCAN+rVV10", "program": "dft", "energy_above_hull_meV_per_atom": 0, "magnetic_order": "none"}, "notes_on_the_results": {"notes": ["Without the coupling, neither edge is a threefold level that lies clear of the other bands, so no split-off energy is given.", "The remaining notes are on the crystal's structure and ground state.", "Spin–orbit coupling narrows the gap in r²SCAN+rVV10 little, if at all. In our tests on such compounds of Pb, Bi or Po, that gap was typically 20 to 30% narrower than HSE06's, which may itself be too wide."]}, "run_times": {"this_property": ["r²SCAN single point, 2 runs (12 atoms): 21 s (24 k-points) and 39 s (75 k-points) on 4 vCPUs (Intel Xeon).", "r²SCAN single point with band energies (12 atoms, 24 k-points, bands at 46 k-points): 30 s on 16 vCPUs (Intel Xeon).", "r²SCAN single point with band energies, 2 runs (12 atoms, 24 k-points): 22 s (bands at 28 k-points) and 58 s (bands at 25 k-points) on 4 vCPUs (Intel Xeon).", "r²SCAN+SOC single point with band energies (12 atoms, 24 k-points, with a search for the band edges over many further k-points): 26 s on 16 vCPUs (Intel Xeon).", "Together these used 24 vCPU-minutes."]}}